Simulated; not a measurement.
{"material": "amorphous HfAl₂O₅", "defect": "In in place of Hf", "method": "These results are calculated by density functional theory, in the hybrid HSE06 unless a key names another functional. The film is modelled by 6 periodic cells, with no surface, which were chosen from 8 for a low energy and a wide gap. First the learned potential PET-MAD-S 1.6 quenched them from the melt at about 70 K/ps, with springs to keep hot anions from pairing. r²SCAN then aged each by keeping whichever of over 100 local disturbances lowered it, and r²SCAN+rVV10 relaxed it to zero stress. Plain r²SCAN then relaxed its atoms once more. Each site is a random Hf atom of a cell. The film only relaxes about the defect, and isn't melted or annealed with it, so an impurity that was there during growth may be bonded otherwise. Our plane-wave PAW DFT code relaxed each charge at fixed volume and spin, first in r²SCAN (500 eV) from distorted starts and from the neighbouring charges' structures, and then in HSE06 (450 eV) from the best of those, at the k-point (¼, ¼, ¼), with Γ too for the band edges. Spin–orbit coupling and zero-point motion are left out. Charged cells have Kumagai and Oba's correction, and vertical levels that of Gake et al., both in our own code, with the film's dielectric constants from perturbation theory in r²SCAN, at Γ in one to three of its cells. A carrier that is trapped away from the defect gets a point charge of its own, even in a neutral cell. Where such a neutral has one pair and no spin, the defect's point charge is shifted by the dipole of the ions' moves. With a distant carrier the correction is rough, and can be off by more than the error stated below.", "known_error": "In our tests, mostly on vacancies, H and main-group guests in oxides and nitrides, a site's thermodynamic level in HSE06 moved by 0.05 eV in VASP at the same structures (root mean square), by 0.2 in a cell four times as large, and by 0.2 with 60% more starts, which moved a mean of six sites by 0.1. Most hardly moved, and a few by 1 eV or more. Those starts moved HSE06's vertical levels by 0.4 eV, and formation energies in both HSE06 and r²SCAN by 0.2, apart from two sites in Si₃N₄. Where we compared them, HSE06's gaps of such cells lay from about 1.5 eV under measured ones (SiO₂ and AlN) to about 1 over (Nb₂O₅), so whether a level near an edge is in a real film's gap isn't settled.", "check_against_measurements": "In HSE06, eleven vertical levels in amorphous oxides were 0.9 eV from measured absorption, photoemission and detrapping energies (root mean square), which misses our bar of 0.6, though an absorption also has the attraction that these leave out. The error in a change was 1.2 eV, against 2.1 for predicting none. HSE06's thermodynamic levels in two silicate glasses failed against redox potentials in melts: under 80% of pairs were in order, and changes were worse than predicting none. A melt compensates each charge and these cells don't, and the errors follow the defect's charge, by about 1 eV for each unit.", "definitions": "A level is the Fermi level at which two relaxed charges are equal in energy, whatever barrier lies between them. A vertical level keeps the atoms of its first charge, and has no attraction between electron and hole. Each method's edges are its own highest filled and lowest empty levels of the same cell with nothing added. They can be tail states, and they and the film's own traps can lie on the miscoordinated atoms that a fast quench leaves. U is the level at which a charge gains an electron less that at which it loses one. It is given only at sites where every carrier is on or beside the defect, and the spin on the In changes in both steps with no bond between anions made or broken, so its mean needn't be the difference of the mean levels. A carrier counts as spread if under about half of it lies in a sphere of 15 atoms' volume. So small a cell can't hold a shallow, hydrogen-like state. A state with no unpaired electron is spin-restricted. Each method has its own state of each charge, which is the lowest that it found before any correction, except that one with a spread carrier has to be 0.7 eV lower to count, and one with a carrier trapped elsewhere 0.5 eV. Charges that weren't tried can be lower, as the film itself can trap further carriers. A bond is any contact within 0.45 Å of the covalent radii's sum that no third atom bridges at over 80°. But two cations, or two anions, that have two N or O neighbours in common count as bonded only if they share a filled orbital near the gap. Formation energies have the Fermi level at the method's own valence edge, and exchange atoms with tetragonal In and hcp Hf. They leave out what the glass itself gained, where undoing the defect shows a gain. If the In held all the change, its formal valence would be the charge plus 4. An atom's spin or share is that in its Voronoi cell. Where a state lists contacts between the film's cations, two that have an N or O neighbour in common appear only if they share a filled orbital near the gap. A real bond can be missing from that list.", "charges_tried": ["0", "−1", "−2", "−3"], "site": "5 of 6", "place_angstrom": [5.12, 9.12, 1.51], "bonds_of_the_Hf_that_was_there_in_r2scan": "O at 2.04, O at 2.07, O at 2.07, O at 2.08, O at 2.11, O at 2.16 Å", "the_host_cells_atoms_by_number_of_bonds_in_r2scan": {"Al": {"4": 15, "5": 12, "6": 1}, "Hf": {"5": 1, "6": 10, "7": 3}, "O": {"2": 6, "3": 56, "4": 8}}, "structure_before_relaxing_made_from_the_r2scan_host": {"lattice_angstrom": [[10.618, 0.159, -0.004], [0.159, 11.308, 0.23], [-0.005, 0.229, 10.898]], "positions_angstrom": {"Al1": [0.99, 9.96, 5.15], "Al2": [2.52, 11.26, 3.13], "Al3": [4.6, 9.72, 4.42], "Al4": [9.24, 10.96, 9.61], "Al5": [4.25, 2.27, 3.97], "Al6": [3.45, 5.4, 7.94], "Al7": [0.37, 10.29, 1.71], "Al8": [7.95, 9.86, 1.03], "Al9": [1.33, 5.86, 6.26], "Al10": [2.02, 4.98, 10.68], "Al11": [8.77, 0.58, 6.3], "Al12": [4.76, 6.37, 10.6], "Al13": [8.96, 1.45, 0.62], "Al14": [5.3, 5.09, 2.77], "Al15": [1.32, 0.73, 10.4], "Al16": [6.18, 1.04, 2.01], "Al17": [0.28, 8.64, 10.12], "Al18": [4.34, 3.21, 1.13], "Al19": [1.11, 1.17, 5.49], "Al20": [1.08, 3.37, 8.15], "Al21": [9.32, 8.65, 3.55], "Al22": [3.36, 9.65, 9.55], "Al23": [10.14, 5.83, 8.77], "Al24": [3.46, 7.29, 4.1], "Al25": [6.49, 0.38, 4.96], "Al26": [2.28, 7.64, 0.85], "Al27": [2.99, 8.5, 6.92], "Al28": [2.62, 1.19, 8.22], "Hf29": [7.99, 7.47, 10.2], "Hf30": [9.93, 8.75, 7.07], "Hf31": [6.82, 5.94, 7.63], "Hf32": [9.13, 1.92, 3.62], "Hf33": [6.51, 9.34, 7.4], "Hf34": [1.32, 2.82, 2.35], "Hf35": [6.52, 7.05, 4.59], "Hf36": [5.72, 0.67, 9.84], "Hf37": [5.57, 2.73, 7.17], "Hf38": [8.48, 2.88, 8.6], "Hf39": [1.18, 5.87, 3.1], "Hf40": [9.1, 4.32, 5.71], "Hf41": [8.8, 5.41, 2.33], "O42": [9.84, 7.03, 2.91], "O43": [-0.4, 8.75, 5.03], "O44": [10.76, 5.18, 5.09], "O45": [4.16, 9.29, 8.01], "O46": [4.97, 4.94, 0.99], "O47": [6.89, 5.74, 3.03], "O48": [3.45, 5.52, 9.72], "O49": [10.42, 11.64, 10.9], "O50": [6.49, 10.65, 1.79], "O51": [8.18, 5.79, 0.59], "O52": [8.33, 10.14, 6.82], "O53": [2.52, 7.51, 2.63], "O54": [5.89, 7.5, 6.52], "O55": [1.64, 2.17, 9.41], "O56": [6.76, 1.24, 6.45], "O57": [10.59, 6.75, 7.27], "O58": [5.05, 4.78, 7.62], "O59": [10.23, 1.65, 1.87], "O60": [4.64, 5.96, 4.13], "O61": [2.31, 4.28, 3.22], "O62": [3.49, 8.68, 5.24], "O63": [6.07, 6.77, 9.51], "O64": [2.81, 6.82, 7.22], "O65": [4.97, 3.37, 2.82], "O66": [10.62, 11.42, 5.97], "O67": [7.7, 8.43, 4.06], "O68": [5.77, 10.23, 5.6], "O69": [8.99, 0.97, 8.14], "O70": [7.84, 5.96, 5.76], "O71": [7.95, 7.96, 8.06], "O72": [8.13, 0.37, 4.42], "O73": [9.1, 2.97, 10.39], "O74": [4.14, 7.57, 0.55], "O75": [10.39, 9.83, 8.73], "O76": [0.83, 8.78, 0.91], "O77": [2.26, -0.05, 4.84], "O78": [2.14, 8.4, 9.92], "O79": [8.38, 5.52, 8.87], "O80": [8.55, 3.84, 3.77], "O81": [9.14, 2.3, 5.74], "O82": [1.06, 10.2, 3.36], "O83": [5.16, 8.28, 3.45], "O84": [6.88, 8.38, 0.8], "O85": [0.81, 4.68, 9.48], "O86": [9.29, 9.92, 2.24], "O87": [1.63, 1.9, 6.98], "O88": [1.64, 6.0, 0.91], "O89": [4.33, 1.43, 8.38], "O90": [7.76, 1.75, 1.97], "O91": [5.18, 1.71, 0.68], "O92": [10.57, 4.48, 2.12], "O93": [4.48, 10.43, 10.74], "O94": [1.75, 0.12, 1.15], "O95": [4.0, 10.35, 2.89], "O96": [7.82, 0.41, 10.65], "O97": [10.08, 7.26, 9.83], "O98": [0.55, 2.11, 4.11], "O99": [2.31, 11.07, 9.36], "O100": [10.04, 3.94, 7.63], "O101": [2.12, 4.47, 7.22], "O102": [8.93, 9.39, 10.57], "O103": [7.35, 3.9, 7.08], "O104": [2.63, 3.32, 0.68], "O105": [5.53, 1.03, 3.66], "O106": [4.38, 2.61, 5.63], "O107": [2.01, 6.57, 4.81], "O108": [2.95, 1.66, 2.95], "O109": [6.58, 10.49, 9.0], "O110": [6.56, 2.34, 9.05], "O111": [1.36, 9.09, 6.71], "In112": [5.12, 9.12, 1.51]}}, "gap_in_hse06_ev": 5.74, "gap_in_r2scan_ev": 4.64, "levels": [{"charges": "0/−1", "above_valence_edge_in_hse06_ev": 0.77, "below_conduction_edge_in_hse06_ev": 4.97, "above_valence_edge_in_r2scan_ev": 0.39, "notes_on_hse06": ["Here the spin changes on the atoms beside the In, and hardly on the In itself."]}, {"charges": "−1/−2", "above_valence_edge_in_hse06_ev": 5.8, "below_conduction_edge_in_hse06_ev": -0.06, "above_valence_edge_in_r2scan_ev": 4.77, "notes_on_hse06": ["Here it lies above the conduction edge, so charge −2 is at best metastable."]}, {"charges": "−2/−3", "above_valence_edge_in_hse06_ev": 4.15, "below_conduction_edge_in_hse06_ev": 1.59, "above_valence_edge_in_r2scan_ev": 3.38}, {"charges": "−1/−3", "above_valence_edge_in_hse06_ev": 4.97, "below_conduction_edge_in_hse06_ev": 0.77, "above_valence_edge_in_r2scan_ev": 4.07}], "vertical_levels": [{"from_charge": "0", "to_charge": "−1", "above_valence_edge_in_hse06_ev": 2.74, "below_conduction_edge_in_hse06_ev": 3.0}, {"from_charge": "−2", "to_charge": "−1", "above_valence_edge_in_hse06_ev": 4.24, "below_conduction_edge_in_hse06_ev": 1.5}, {"from_charge": "−2", "to_charge": "−3", "above_valence_edge_in_hse06_ev": 6.51, "below_conduction_edge_in_hse06_ev": -0.77, "notes_on_hse06": ["Here it lies within the conduction band."]}, {"from_charge": "−3", "to_charge": "−2", "above_valence_edge_in_hse06_ev": 2.83, "below_conduction_edge_in_hse06_ev": 2.92}], "u_by_charge_in_hse06_ev": {"−2": -1.64}, "states_in_hse06": [{"charge": "0", "unpaired_electrons": 1, "carriers": "on or beside the defect", "lowest_of_the_charges_tried_at_fermi_levels": "below 0.77 eV", "formation_energy_in_r2scan_ev": 7.45, "bonds_of_the_added_In": "O at 2.10, O at 2.10, O at 2.14, O at 2.15, O at 2.17, O at 2.32 Å", "atoms_with_most_spin": [{"atom": "O84", "spin": 0.52, "from_the_added_atom_angstrom": 2.3, "bonds": "Al at 1.84, Hf at 2.18, In at 2.32 Å"}, {"atom": "O102", "spin": 0.39, "from_the_added_atom_angstrom": 4.1, "bonds": "Al at 1.86, Al at 1.89, Hf at 2.14 Å"}], "other_minima": [{"uncorrected_energy_over_this_in_hse06_ev": -0.35, "unpaired_electrons": 1, "carriers": "some trapped elsewhere in the film"}, {"uncorrected_energy_over_this_in_hse06_ev": 0.32, "unpaired_electrons": 1, "carriers": "some trapped elsewhere in the film"}], "unpaired_electrons_tried_in_either_method": [1], "starts": {"HSE06": 3, "r²SCAN": 9}, "largest_force_ev_per_angstrom": 0.038, "relaxed_positions_of_atoms_that_moved_over_0.15_angstrom": {"Al17": [0.47, 8.55, 10.04], "O84": [7.05, 8.35, 0.76], "O102": [8.67, 9.36, 10.51]}}, {"charge": "−1", "unpaired_electrons": 0, "lowest_of_the_charges_tried_at_fermi_levels": "above 0.77 eV and below 4.97 eV", "formation_energy_in_r2scan_ev": 7.84, "correction_included_in_hse06_ev": 0.27, "bonds_of_the_added_In": "O at 2.11, O at 2.13, O at 2.15, O at 2.17, O at 2.18, O at 2.21 Å", "unpaired_electrons_tried_in_either_method": [0], "starts": {"HSE06": 2, "r²SCAN": 8}, "largest_force_ev_per_angstrom": 0.011, "relaxed_positions_of_atoms_that_moved_over_0.15_angstrom": {"O50": [6.48, 10.73, 1.64]}}, {"charge": "−2", "unpaired_electrons": 1, "carriers": "on or beside the defect", "formation_energy_in_r2scan_ev": 12.61, "correction_included_in_hse06_ev": 0.78, "bonds_of_the_added_In": "O at 2.18, O at 2.25, O at 2.28, O at 2.29, O at 2.33, O at 2.34 Å", "atoms_with_most_spin": [{"atom": "In112", "spin": 0.39}, {"atom": "O74", "spin": 0.12, "from_the_added_atom_angstrom": 2.3, "bonds": "Al at 1.74, Al at 1.85, Al at 2.21, In at 2.33 Å"}], "other_minima": [{"uncorrected_energy_over_this_in_hse06_ev": 0.1, "unpaired_electrons": 1}, {"uncorrected_energy_over_this_in_hse06_ev": 0.31, "unpaired_electrons": 1}], "unpaired_electrons_tried_in_either_method": [1], "starts": {"HSE06": 3, "r²SCAN": 13}, "largest_force_ev_per_angstrom": 0.019, "relaxed_positions_of_atoms_that_moved_over_0.15_angstrom": {"O50": [6.48, 10.73, 1.65], "O53": [2.62, 7.41, 2.56], "O74": [4.01, 7.64, 0.04], "O78": [1.96, 8.45, 9.82], "O83": [5.11, 8.27, 3.67], "O93": [4.5, 10.59, 10.56], "O95": [4.05, 10.52, 3.13], "In112": [4.97, 9.17, 1.52]}}, {"charge": "−3", "unpaired_electrons": 0, "carriers": "on or beside the defect", "lowest_of_the_charges_tried_at_fermi_levels": "above 4.97 eV", "formation_energy_in_r2scan_ev": 15.98, "correction_included_in_hse06_ev": 1.34, "bonds_of_the_added_In": "O at 2.19, O at 2.28 Å", "other_minima": [{"uncorrected_energy_over_this_in_hse06_ev": 0.46, "unpaired_electrons": 0}, {"uncorrected_energy_over_this_in_hse06_ev": 0.93, "unpaired_electrons": 0}, {"uncorrected_energy_over_this_in_hse06_ev": 1.68, "unpaired_electrons": 2, "carriers": "some trapped elsewhere in the film"}], "unpaired_electrons_tried_in_either_method": [0, 2], "starts": {"HSE06": 4, "r²SCAN": 21}, "largest_force_ev_per_angstrom": 0.031, "relaxed_positions_of_atoms_that_moved_over_0.15_angstrom": {"Al1": [1.01, 9.69, 5.17], "Al2": [2.64, 11.35, 2.91], "Al3": [4.2, 10.09, 4.72], "Al4": [8.58, 10.8, 9.43], "Al5": [4.2, 2.07, 3.97], "Al8": [8.02, 9.31, 1.35], "Al11": [9.0, 0.54, 6.17], "Al12": [4.66, 6.47, 10.63], "Al14": [5.1, 5.1, 2.8], "Al15": [1.18, 0.62, 10.33], "Al16": [6.33, 0.87, 1.98], "Al17": [0.43, 8.62, 9.84], "Al18": [4.14, 2.93, 1.36], "Al19": [1.37, 1.21, 5.35], "Al21": [9.28, 8.49, 3.59], "Al22": [3.48, 9.54, 9.69], "Al24": [3.34, 7.49, 4.32], "Al26": [2.29, 7.62, 1.02], "Al27": [2.61, 8.54, 7.38], "Hf29": [8.04, 7.22, 10.33], "Hf30": [9.66, 8.67, 7.08], "Hf33": [6.33, 9.35, 7.4], "Hf34": [1.25, 2.93, 2.21], "Hf35": [6.34, 7.08, 4.61], "Hf38": [8.42, 2.71, 8.58], "Hf41": [8.61, 5.56, 2.27], "O42": [9.94, 6.93, 3.11], "O46": [4.69, 5.1, 1.08], "O47": [6.75, 5.68, 3.11], "O49": [10.34, 11.53, 11.06], "O50": [6.82, 10.52, 1.8], "O51": [8.18, 5.25, 0.47], "O52": [8.27, 10.15, 6.67], "O56": [6.77, 1.42, 6.35], "O59": [10.29, 1.77, 1.78], "O60": [4.48, 6.06, 4.12], "O62": [2.8, 9.14, 5.37], "O66": [10.92, 11.41, 5.81], "O68": [5.61, 10.45, 5.79], "O69": [8.98, 0.87, 7.98], "O73": [9.31, 2.91, 10.25], "O74": [3.72, 7.78, -0.01], "O75": [9.98, 9.75, 8.81], "O76": [1.01, 8.79, 0.62], "O77": [2.9, 0.49, 4.63], "O78": [2.03, 8.5, 9.14], "O81": [9.3, 2.29, 5.66], "O82": [1.21, 10.31, 3.39], "O83": [4.85, 8.45, 4.33], "O84": [8.09, 7.52, 1.45], "O86": [9.5, 9.69, 2.28], "O93": [4.62, 10.58, 10.57], "O94": [1.78, 0.01, 1.03], "O96": [7.74, 0.77, 10.35], "O98": [0.7, 2.07, 3.98], "O102": [8.21, 9.38, 10.53], "O107": [1.88, 6.68, 4.87], "O108": [3.1, 1.77, 2.51], "O109": [6.77, 10.69, 8.81], "O110": [6.44, 2.55, 8.99], "O111": [0.99, 9.03, 6.9], "In112": [5.19, 8.93, 1.78]}}]}